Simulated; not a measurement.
{"material": "amorphous SiO₂/largely crystalline HfO₂ with an oxide layer of C, at 3.6×10¹⁴ cations/cm²", "family": "thinner and thicker dipole layers between amorphous silica and largely crystalline hafnia", "design": {"dopant": "C", "codopant": null, "share": 50, "cations": 4}, "added_cations_1e14_per_cm2": {"C": 3.63}, "method": "Learned potentials made this structure. NEP89 quenched the two films, and PET-MAD relaxed them, and then, with every mass set to 25 u, melted the middle of the stack at 5000 K, held it at 3200 K for 4.5 ps, cooled it to 1400 K in 9 ps and then to 100 K, and relaxed it. r²SCAN at 500 eV (PAW, Γ point, dipole correction) then relaxed it for up to 12 steps, towards 0.12 eV/Å. Atoms tagged 0 stayed where the potentials put them, and those tagged 2 moved as one body. The undoped stacks' and crystalline oxides' values were calculated beforehand in the DFT code, with the same PAW files. A threshold shift is the vacuum step of a blank, which is the same stack with a layer of HfO₂, less this stack's. In trials with C alone, at eight cations a cell, no chain of bonds joined the silica to the hafnia in 12 of 16 cells. The shift of such a cell is that of two separate faces with the oxide between them, and not of a bonded gate stack. About half of the carbon was free CO₂. The blank's layer has as many cations as this one. What HSE06 adds to the blank is taken from a blank with eight. No cell was tested for whether bonds still join the silica to the hafnia.", "check_against_measurements": "At this dose the method failed its check. With La, Al and Y, mean shifts from the blank were 0.165 V off, where predicting no shift gives 0.166, though the three came out in the measured order. From the stack with no layer, which wasn't the check's zero, they were 0.05 V off. The measured values were interpolated or scaled from other doses, and the other elements and quantities are unchecked at this one. No measured shift was compared for C.", "limits": "There is no silicon channel, gate metal or fixed charge, and the layer was put at the interface by hand. The potentials have no explicit long-range electrostatics. PET-MAD's energies favour large dipoles more than r²SCAN's do, so it probably exaggerates differences between layers. The slab's free faces can set its gap. The melt's height is fixed by an assumed volume for each oxide, which the added thickness mostly repeats.", "note": "This is one small glass. Its step scatters from glass to glass by 0.6 to 1.2 V, depending on the layer, so only the mean of many is a prediction. A state's shares are as the DFT code divides it among the atoms, and another division would give other shares.", "zero_of_the_shifts": "The blank only adds HfO₂ to HfO₂, which should shift nothing, yet its vacuum step lies 0.21 ± 0.05 V from that of the stack with no layer, for an unknown cause. So the zero of these shifts is unsure by about that much, and those from the blank were mostly more negative than the measured ones.", "r2SCAN": {"vacuum_step_hafnia_less_silica_eV": -0.817, "slab_gap_eV": 4.604, "highest_filled_state_shares": {"O": 0.95, "Si": 0.0, "Hf": 0.05, "C": 0.0}, "lowest_empty_state_shares": {"O": 0.41, "Si": 0.01, "Hf": 0.58, "C": 0.0}, "threshold_shift_V": -0.182, "largest_force_left_eV_per_angstrom": 1.569, "dopants": {"C": {"effective_coordination_number": 2.24, "oxygen_bond_angstrom": 1.196, "share_of_its_oxygens_on_Si": 0.11, "share_of_its_oxygens_on_Hf": 0.22}}, "Si_O_Si_bridges": 47, "oxygens_on_one_Si": 2, "O_O_bonds": 0}, "structure_from_the_learned_potentials": {"cell_angstrom": [10.5, 10.5, 28.0], "elements": "O O Si O O O O Si Si O O Si O O O Si O O Si Si Si O O Si O O O Si O O Si Si O O O O O Si Si O O O Si Si O O Si O O Si O O O O O O O O O Si O Si Si O O O O Si Si O O Si O Hf O Hf O Hf Hf O O Hf Hf O O O O Hf O O O O O O O Hf O Hf O Hf O Hf O O Hf O O Hf O O O Hf O Hf O O O O O Hf O O O Hf O O O O Hf Hf O Hf Hf Hf O O O Hf O O O O O Hf O O O C O C C O O O C O", "tags": "011101000101001110010010000011001100010010101110111010100001101011110111112211121121222211222112111112122111222222221111121112121221121222211222111111111111", "positions_angstrom": [[2.293, 9.936, 6.99], [7.75, 0.592, 9.947], [5.385, 7.916, 13.269], [5.228, 6.65, 10.345], [10.026, 10.475, 7.196], [9.131, 6.384, 11.891], [7.614, 9.796, 5.887], [3.198, 8.731, 6.396], [0.568, 2.601, 8.464], [3.928, 1.478, 12.265], [9.346, 1.275, 5.099], [4.039, 10.434, 11.62], [1.461, 1.271, 8.471], [9.196, 4.045, 5.23], [6.202, 2.482, 11.846], [6.678, 6.413, 9.563], [6.712, 7.065, 12.662], [6.15, 9.936, 8.042], [1.002, 10.329, 7.89], [7.569, 2.925, 12.572], [3.392, 6.002, 7.272], [3.493, 7.612, 7.549], [6.764, 2.797, 15.684], [0.441, 7.893, 5.596], [5.853, 1.203, 6.081], [0.282, 7.858, 7.237], [1.754, 5.787, 7.339], [6.083, 5.442, 6.538], [8.022, 7.45, 9.765], [5.02, 0.165, 10.299], [0.398, 6.431, 8.048], [9.341, 2.633, 6.019], [7.196, 5.23, 10.593], [3.891, 3.021, 10.198], [2.081, 8.043, 5.324], [0.166, 2.857, 6.922], [4.703, 9.292, 5.914], [3.008, 4.224, 9.542], [6.062, 10.117, 6.426], [10.09, 9.16, 5.015], [4.634, 4.418, 12.185], [6.029, 2.026, 8.542], [4.261, 5.889, 11.485], [9.2, 10.286, 5.79], [1.022, 9.382, 9.194], [1.506, 3.744, 9.154], [0.872, 9.743, 10.755], [9.614, 5.577, 7.452], [10.383, 0.538, 10.925], [4.627, 2.856, 11.645], [9.686, 2.395, 9.267], [6.267, 6.156, 7.981], [4.166, 6.902, 12.757], [4.55, 5.86, 6.071], [2.434, 9.958, 11.351], [10.116, 6.56, 5.084], [7.469, 5.895, 5.765], [5.995, 3.833, 6.542], [8.076, 2.392, 6.999], [6.236, 0.547, 9.262], [4.873, 9.355, 12.561], [9.087, 5.544, 5.876], [9.102, 1.417, 10.409], [3.85, 4.76, 8.242], [10.363, 8.532, 11.252], [2.932, 5.473, 10.614], [7.625, 4.488, 13.008], [9.51, 7.294, 10.593], [6.465, 2.39, 7.024], [8.746, 2.418, 11.625], [0.114, 6.575, 9.613], [7.617, 5.827, 12.085], [4.513, 2.126, 17.37], [8.013, 0.466, 18.871], [4.595, 0.527, 20.976], [8.087, 1.789, 22.555], [2.805, 1.842, 19.156], [1.069, 6.004, 18.847], [2.83, 3.295, 17.753], [6.333, 2.94, 22.984], [5.749, 8.157, 14.845], [6.147, 8.343, 16.878], [9.833, 4.374, 21.452], [1.06, 9.854, 17.358], [4.594, 5.776, 20.97], [9.84, 0.498, 22.929], [1.084, 0.532, 20.971], [4.589, 7.036, 22.552], [2.83, 4.62, 19.322], [9.9, 4.919, 15.271], [9.843, 8.189, 22.982], [8.09, 8.505, 21.169], [4.592, 8.503, 21.163], [6.305, 9.92, 19.393], [9.631, 1.822, 18.712], [4.588, 1.789, 22.555], [8.05, 4.378, 17.457], [4.554, 6.052, 18.795], [0.534, 0.811, 13.796], [6.153, 3.445, 17.592], [1.047, 7.401, 17.297], [1.085, 1.789, 22.554], [3.276, 0.395, 15.024], [1.084, 3.256, 21.162], [1.086, 7.04, 22.549], [2.873, 9.858, 19.268], [4.507, 4.63, 17.34], [9.96, 3.425, 17.513], [6.344, 0.498, 22.926], [4.587, 3.25, 21.16], [2.836, 5.747, 22.914], [9.84, 9.626, 21.455], [8.083, 5.782, 20.971], [2.836, 4.37, 21.45], [8.084, 3.255, 21.164], [1.079, 5.78, 20.969], [3.015, 2.694, 15.162], [1.151, 2.17, 17.271], [8.248, 7.254, 17.053], [9.791, 8.512, 17.668], [2.81, 7.166, 19.148], [2.837, 8.187, 22.98], [6.265, 4.668, 19.294], [4.644, 0.655, 18.815], [9.898, 4.589, 19.249], [6.338, 5.747, 22.928], [9.776, 7.12, 19.116], [6.337, 8.188, 22.985], [2.78, 8.567, 17.694], [6.343, 9.622, 21.458], [8.095, 0.531, 20.973], [1.037, 0.764, 18.778], [8.046, 5.984, 18.731], [6.336, 4.374, 21.454], [8.006, 9.761, 17.263], [9.835, 2.94, 22.982], [2.837, 0.497, 22.922], [8.089, 7.036, 22.556], [2.836, 2.938, 22.98], [6.308, 7.135, 18.625], [9.812, 9.817, 19.297], [1.089, 8.506, 21.158], [9.834, 5.748, 22.924], [2.84, 9.622, 21.455], [4.669, 9.764, 17.325], [1.162, 4.633, 17.355], [7.948, 2.1, 13.962], [3.161, 1.537, 15.087], [0.661, 3.056, 13.238], [0.579, 1.931, 13.506], [7.893, 2.453, 15.232], [0.76, 6.566, 14.374], [4.329, 7.316, 17.113], [6.565, 1.866, 18.736], [0.093, 5.742, 14.822], [8.954, 2.362, 15.903]]}, "structure_after_r2SCAN": {"cell_angstrom": [10.5, 10.5, 28.0], "elements": "O O Si O O O O Si Si O O Si O O O Si O O Si Si Si O O Si O O O Si O O Si Si O O O O O Si Si O O O Si Si O O Si O O Si O O O O O O O O O Si O Si Si O O O O Si Si O O Si O Hf O Hf O Hf Hf O O Hf Hf O O O O Hf O O O O O O O Hf O Hf O Hf O Hf O O Hf O O Hf O O O Hf O Hf O O O O O Hf O O O Hf O O O O Hf Hf O Hf Hf Hf O O O Hf O O O O O Hf O O O C O C C O O O C O", "tags": "011101000101001110010010000011001100010010101110111010100001101011110111112211121121222211222112111112122111222222221111121112121221121222211222111111111111", "positions_angstrom": [[2.293, 9.936, 6.99], [7.715, 0.553, 9.928], [5.214, 7.858, 13.18], [5.169, 6.632, 10.289], [10.026, 10.475, 7.196], [9.036, 6.34, 11.895], [7.614, 9.796, 5.887], [3.198, 8.731, 6.396], [0.568, 2.601, 8.464], [3.9, 1.474, 12.186], [9.346, 1.275, 5.099], [3.976, 10.419, 11.558], [1.461, 1.271, 8.471], [9.196, 4.045, 5.23], [6.12, 2.516, 11.44], [6.642, 6.411, 9.554], [6.569, 6.99, 12.62], [6.15, 9.936, 8.042], [1.002, 10.329, 7.89], [7.394, 2.868, 12.355], [3.392, 6.002, 7.272], [3.493, 7.612, 7.549], [6.025, 2.39, 15.235], [0.441, 7.893, 5.596], [5.853, 1.203, 6.081], [0.282, 7.858, 7.237], [1.754, 5.787, 7.339], [6.083, 5.442, 6.538], [7.978, 7.446, 9.776], [4.952, 0.151, 10.234], [0.398, 6.431, 8.048], [9.341, 2.633, 6.019], [7.146, 5.207, 10.543], [3.725, 2.971, 10.099], [2.081, 8.043, 5.324], [0.166, 2.857, 6.922], [4.703, 9.292, 5.914], [2.928, 4.235, 9.486], [6.062, 10.117, 6.426], [10.09, 9.16, 5.015], [4.54, 4.381, 12.07], [6.029, 2.026, 8.542], [4.175, 5.864, 11.396], [9.2, 10.286, 5.79], [1.002, 9.362, 9.176], [1.426, 3.801, 9.1], [0.818, 9.704, 10.735], [9.614, 5.577, 7.452], [10.313, 0.483, 10.87], [4.537, 2.838, 11.491], [9.676, 2.361, 9.239], [6.267, 6.156, 7.981], [4.002, 6.874, 12.64], [4.55, 5.86, 6.071], [2.363, 9.965, 11.328], [10.116, 6.56, 5.084], [7.469, 5.895, 5.765], [5.995, 3.833, 6.542], [8.076, 2.392, 6.999], [6.202, 0.548, 9.255], [4.79, 9.311, 12.45], [9.087, 5.544, 5.876], [9.059, 1.387, 10.36], [3.85, 4.76, 8.242], [10.327, 8.488, 11.248], [2.843, 5.484, 10.533], [7.446, 4.389, 12.916], [9.457, 7.252, 10.604], [6.465, 2.39, 7.024], [8.695, 2.415, 11.554], [0.07, 6.558, 9.61], [7.512, 5.773, 12.062], [3.783, 1.814, 16.921], [7.323, 0.176, 18.42], [3.847, 0.15, 20.513], [7.339, 1.412, 22.092], [2.079, 1.507, 18.694], [0.343, 5.669, 18.4], [2.094, 2.964, 17.315], [5.585, 2.563, 22.52], [5.414, 8.065, 14.748], [5.558, 8.157, 16.805], [9.086, 3.998, 20.989], [0.339, 9.515, 16.894], [3.847, 5.4, 20.507], [9.092, 0.122, 22.466], [0.336, 0.156, 20.508], [3.841, 6.66, 22.089], [2.093, 4.271, 18.865], [9.654, 4.228, 14.549], [9.095, 7.813, 22.519], [7.343, 8.128, 20.705], [3.844, 8.127, 20.7], [5.586, 9.493, 18.811], [8.941, 1.489, 18.351], [3.84, 1.412, 22.092], [7.343, 4.049, 16.966], [3.83, 5.712, 18.36], [0.332, 1.42, 13.392], [5.42, 3.115, 17.135], [0.321, 7.054, 16.847], [0.337, 1.413, 22.09], [2.771, 0.303, 14.489], [0.336, 2.88, 20.699], [0.339, 6.663, 22.085], [2.102, 9.514, 18.834], [3.786, 4.307, 16.89], [9.23, 3.053, 17.116], [5.596, 0.122, 22.463], [3.839, 2.874, 20.697], [2.089, 5.37, 22.451], [9.092, 9.25, 20.992], [7.335, 5.406, 20.508], [2.088, 3.993, 20.986], [7.337, 2.879, 20.701], [0.331, 5.403, 20.505], [2.426, 2.578, 14.793], [0.429, 1.821, 16.824], [7.47, 6.959, 16.728], [9.088, 8.167, 17.232], [2.07, 6.815, 18.698], [2.09, 7.81, 22.517], [5.548, 4.279, 18.837], [3.886, 0.346, 18.351], [9.142, 4.235, 18.809], [5.59, 5.37, 22.465], [9.069, 6.767, 18.682], [5.59, 7.812, 22.522], [2.073, 8.225, 17.259], [5.595, 9.246, 20.994], [7.347, 0.155, 20.51], [0.331, 0.4, 18.328], [7.335, 5.615, 18.314], [5.588, 3.997, 20.991], [7.349, 9.483, 16.829], [9.087, 2.564, 22.519], [2.09, 0.121, 22.459], [7.341, 6.66, 22.093], [2.088, 2.562, 22.517], [5.608, 6.774, 18.387], [9.091, 9.464, 18.846], [0.342, 8.13, 20.695], [9.086, 5.372, 22.461], [2.093, 9.246, 20.992], [3.822, 9.506, 16.884], [0.408, 4.291, 16.918], [7.428, 1.836, 13.632], [2.617, 1.428, 14.668], [0.914, 3.344, 12.191], [0.607, 2.377, 12.778], [7.193, 2.043, 14.91], [0.958, 5.708, 14.264], [3.705, 7.042, 16.785], [5.823, 1.516, 18.278], [0.057, 4.983, 14.421], [8.143, 1.828, 15.716]]}, "run_times": ["melt and quench of 2 cells with the learned potential PET-MAD, 64 runs (156 atoms): 2,138 to 4,787 s each on 4 vCPUs (AMD EPYC, Intel Xeon).", "r²SCAN relaxation, 121 runs (156 atoms): 128 to 679 s each on 16 vCPUs (AMD EPYC, Intel Xeon).", "HSE06 single point, 3 runs (156 atoms): 426 to 552 s each on 16 vCPUs (AMD EPYC)."]}